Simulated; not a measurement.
{"formula": "CsErP2O7", "space_group": "P2_1/c", "property": "refractive index and optical absorption", "method": {"name": "r²SCAN by independent particles, moved to HSE06's gap, without excitons, local fields, phonons or spin–orbit coupling", "program": "our DFT code"}, "notes": ["The 4f electrons of Er are held in the core, so every transition from or to them is missing, and the real crystal can absorb light below these onsets.", "The onsets share the error of HSE06's gap. In our tests on 19 crystals other than halides to which it gave over 6 eV, HSE06 missed the measured gap, mostly an edge of absorption, by 0.65 eV on average, and was usually too narrow.", "The remaining notes are on the crystal's structure and ground state.", "Er is calculated as trivalent, with its 4f electrons held in the core, so their moment and levels are left out. Its PAW file is pslibrary's, regenerated with an added f projector that was set by agreement with VASP.", "The gap in r²SCAN is usually too narrow, but the 4f levels that are left out, above all Pr's and Tb's, can really lie inside a wide gap, and make the real one narrower still."], "structure": {"cell": {"a": 7.912, "b": 10.836, "c": 8.769, "beta": 104.43}, "sites": [["Cs", "4e", 0.1972, 0.19, 0.0528], ["Er", "4e", 0.2368, 0.5993, 0.2545], ["P", "4e", 0.1309, 0.5966, 0.8236], ["P", "4e", 0.4255, 0.6299, 0.6834], ["O", "4e", 0.0024, 0.503, 0.73], ["O", "4e", 0.0856, 0.7268, 0.761], ["O", "4e", 0.1512, 0.5869, 0.9985], ["O", "4e", 0.3185, 0.5606, 0.7941], ["O", "4e", 0.3255, 0.6052, 0.5151], ["O", "4e", 0.3956, 0.0701, 0.773], ["O", "4e", 0.4374, 0.7344, 0.2279]], "relaxed_in": "r²SCAN", "starting_structure": "a calculated one from the Materials Project"}, "values": {"refractive_index_at_long_wavelengths": 1.59, "electronic_permittivity": 2.52, "refractive_index_at_589_nm": 1.6, "refractive_index_at_589_nm_by_polarisation": {"at 23° from a": 1.59, "along b": 1.6, "at 37° from c": 1.61}, "birefringence_at_long_wavelengths": 0.017, "birefringence_at_589_nm": 0.018, "abbe_number": 73, "onset_of_direct_absorption_at_1_per_μm_eV": 8.14, "onset_above_band_gap_eV": 1.18, "onset_of_direct_absorption_at_10_per_μm_eV": 8.54, "direct_absorption_at_589_nm_per_μm": 0, "efficiency_of_an_ideal_solar_cell_0.5_μm_thick_by_direct_absorption_percent": 0.0}, "ground_state": {"method": "r²SCAN", "program": "our DFT code", "energy_above_hull_meV_per_atom": 0, "magnetic_order_without_4f_moments": "none"}, "notes_on_the_results": {"notes": ["Every transition is moved up by 1.05 eV, which makes the least direct gap 6.99 eV, as in HSE06. The band gap in HSE06 is 6.97 eV, and without phonons nothing is absorbed between the two.", "The transition across r²SCAN's least direct gap, at Γ, is forbidden or nearly so: its Kane energy 2|p|²/m is under 0.01 eV. The first transition at that point whose mean Kane energy is 1 eV or more lies 1.59 eV higher.", "Direct absorption that is under 1 per μm, but can still matter in a thick piece, begins at the least direct gap of 6.99 eV.", "Some polarisation reaches 1 per μm at 8.12 eV, and at 8.22 eV all of them do, a spread of 0.11 eV. The first polarisation lies nearly perpendicular to the bc plane and the last at 6° from c, 90° apart.", "Up to 14 eV, the mean ε₂, smoothed by 0.1 eV, has peaks of 2.2 at 9.4 eV and 2.7 at 11.0 eV."], "on_the_method": {"known_error": "We have no test with 4f electrons held in the core, and in our tests on 54 other crystals with direct gaps over 1.2 eV, it missed the refractive index measured below the gap by 3% on average."}}, "run_times": {"this_property": ["Our DFT code, HSE06 single point with band energies (44 atoms, 8 k-points, bands at 4 k-points): 6.4 min on 32 vCPUs (Intel Xeon).", "Our DFT code, r²SCAN single point with independent-particle optics, 2 runs (44 atoms, 24 k-points): 34 s (1 k-point for the optics, 118 empty bands) and 18 min (178 empty bands, k·p interpolation between the k-points) on 16 vCPUs (AMD EPYC).", "Together these used 8.3 vCPU-hours."]}}